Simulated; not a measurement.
{"molecule": "GeClI", "what": "The cross section and rate for the ionisation of chloroiodogermylene by electrons, with its polarisability, in the gas", "formula": "ClGeI", "about": "Each species is calculated as one molecule in vacuum, in its lowest form found. Molecules are chosen to fill series, and some have never been made.", "series": ["The ions of MClI, in the gas", "The ions of GeIX, in the gas", "The ions of GeClX, in the gas", "The ions of GeClₙI, in the gas", "The ions of GeCl₂₋ₙIₙ, in the gas", "The ions of GeClIₙ, in the gas"], "method": {"structure": "The lowest form found of the neutral, a singlet, from starts that the learned potential OrbMol-v2 proposed. It was relaxed in ωB97X-D3(BJ), in PySCF.", "cross_section": "The binary-encounter-Bethe (BEB) model of Kim and Rudd (Phys. Rev. A 50, 3954), a formula with no fitted constant, on the binding and kinetic energies of Hartree–Fock orbitals from PySCF 2.15.1. Those are in def2-TZVP. The level with the largest share (92%) of the orbital that ωB97X-D3(BJ)'s ion lacks is moved to ωB97M-V's vertical ionisation energy, as is any that lies above that, and the others keep Hartree–Fock's energies, which are often too deep. The rates depend strongly on those levels, so they're rougher than the peak. It's the total over all the ions that a collision gives, but leaves out excitation followed by autoionisation. Orbitals of like energies are listed together. Atoms beyond Ne have that basis uncontracted, and SBKJC core potentials, after Huo and Kim (Chem. Phys. Lett. 319, 576). Ionisation from those cores is left out.", "on_G₀W₀'s_levels": "The same sum, on ωB97X-D3(BJ)'s orbitals in that basis, with their binding energies from PySCF's G₀W₀ (density-fitted, by analytic continuation), and with no level moved. Each estimates a band of the photoelectron spectrum, without spin–orbit coupling, though beyond about 20 eV a real band often breaks up into satellites. Levels that DFT puts deeper than 40 eV only keep DFT's energies, and are marked so. A level's make-up is Löwdin's, in the free atoms' orbitals.", "dipole_and_polarisability": "ωB97M-V without its VV10 term, in PySCF, with all electrons in x2c-TZVPPall and diffuse functions. The polarisability is the electronic part alone, from the dipole in small static fields."}, "checks_against_measurements": ["On 13 measured peak cross sections of main-group molecules (etchants, CO2 and halides of Si, Ga, Ge and Sn), BEB on Hartree–Fock's levels is off by a mean of 1.54 Å² (20.6%), and it misses the limits that were set beforehand (20% in values, 50% in their differences, and 85% of those with the right sign). Its mean signed error is -9.8%, and its largest is 3.71 Å². Its differences between related molecules are 38% off, and 10 of the 11 that are clearly not zero have the right sign. On those 13, BEB on G₀W₀'s levels is off by 22.7%, and misses the limits too. On 7 more (alcohols, oxides of nitrogen and C2H2), which are too few to judge, the two are off by 12.5% and 20.6%, or 16.1% and 19.5% with a rough value for SiMe4.", "The rates, and the cross sections away from the peak, aren't checked.", "On 240 measured photoelectron bands up to 20 eV, of 50 small closed-shell molecules with no metal (matched in order), G₀W₀ is off by a mean of 0.24 eV (1.6%) and at most 1.0 eV, which passes the limit of 3% that was set beforehand. On 58 measured first bands of closed shells, many with heavy atoms, G₀W₀ is off by a mean of 0.15 eV (1.3%) and at most 0.5 eV, which passes the limit of 3% that was set beforehand. Radicals' aren't checked.", "On 16 measured polarisabilities (of hydrides, halides, three metallocenes and OsO4), ωB97M-V is off by a mean of 0.31 Å³ (3.6%), which passes the limit of 6% that was set beforehand, as do its trends. It had no case like this one, so this counts as unchecked."], "vertical_ionisation_energy_eV": {"ωB97M-V": 9.51, "PBE0-D3(BJ)": 9.44, "r²SCAN-D4": 9.4, "B2GP-PLYP-D3(BJ)": 9.48, "CCSD(T)": 9.54}, "Hartree–Fock_orbitals_[binding_eV,kinetic_eV,electrons]": [[9.8, 14.8, 2, "moved to the ionisation energy"], [10.4, 14.9, 2], [10.5, 12.8, 2], [13.0, 20.1, 4], [13.4, 19.0, 2], [18.1, 13.2, 2], [24.6, 9.8, 2], [29.7, 13.7, 2]], "BEB_cross_section_Å²": {"10 eV": 0.108, "12 eV": 1.13, "15 eV": 3.2, "20 eV": 6.29, "30 eV": 9.8, "50 eV": 11.9, "70 eV": 11.8, "100 eV": 10.8, "200 eV": 7.92, "500 eV": 4.36, "1000 eV": 2.57}, "its_peak": {"eV": 57, "Å²": 12.0}, "BEB_rate_coefficient_for_Maxwellian_electrons_m³_per_s": {"kT = 2 eV": {"value": 5.4e-16, "with_the_methods'_highest_and_lowest_ionisation_energies": [5.4e-16, 5.6e-16]}, "kT = 3 eV": {"value": 4e-15, "with_the_methods'_highest_and_lowest_ionisation_energies": [4e-15, 4.1e-15]}, "kT = 5 eV": {"value": 2.3e-14, "with_the_methods'_highest_and_lowest_ionisation_energies": [2.3e-14, 2.3e-14]}, "kT = 10 eV": {"value": 1e-13, "with_the_methods'_highest_and_lowest_ionisation_energies": [1e-13, 1e-13]}}, "on_G₀W₀'s_levels": {"G₀W₀_levels_[binding_eV,kinetic_eV,electrons,make-up]": [[9.7, 15.4, 2, "51% I 5p"], [10.0, 16.0, 2, "71% I 5p"], [10.2, 13.4, 2, "88% I 5p"], [12.3, 19.9, 4, "79% Cl 3p"], [12.7, 18.4, 2, "50% Cl 3p, 26% I 5p"], [16.7, 13.0, 2, "51% Ge 4s, 23% Cl 3p"], [21.3, 10.1, 2, "82% I 5s"], [25.1, 13.6, 2, "83% Cl 3s"]], "BEB_cross_section_Å²": {"10 eV": 0.0666, "12 eV": 1.22, "15 eV": 3.62, "20 eV": 6.92, "30 eV": 10.7, "50 eV": 12.9, "70 eV": 12.7, "100 eV": 11.6, "200 eV": 8.46, "500 eV": 4.63, "1000 eV": 2.73}, "its_peak": {"eV": 56, "Å²": 12.9}, "BEB_rate_coefficient_for_Maxwellian_electrons_m³_per_s": {"kT = 2 eV": 6.1e-16, "kT = 3 eV": 4.5e-15, "kT = 5 eV": 2.6e-14, "kT = 10 eV": 1.1e-13}, "agreement": "Its first level, at 9.67 eV, is within 1% of ωB97M-V's vertical ionisation energy without its spin–orbit shift. Its peak is 8% above that on Hartree–Fock's levels, and its rate at kT = 3 eV is 12% above theirs."}, "in_ωB97M-V": {"dipole_moment_D": 1.93, "mean_polarisability_Å³": 12.5}, "atoms_in_ωB97X-D3(BJ)_Å": "Ge 0.000 0.000 0.000; Cl 1.760 -1.253 0.239; I -0.356 0.703 2.390", "run_times": ["ωB97X-D3(BJ) relaxations of a neutral species, with its vibrations, and its single points in four functionals and with spin–orbit coupling, and its ions at that structure, its Hartree–Fock orbitals and its dipole in small fields, in PySCF (3 atoms): 283 s on 4 vCPUs (AMD EPYC).", "ωB97X-D3(BJ) single points of a neutral and its cation, with the neutral's Hartree–Fock orbitals and G0W0 levels, in PySCF (3 atoms): 61 s on 4 vCPUs (Intel Xeon)."]}